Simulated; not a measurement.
{"formula": "NdB6", "space_group": "Pm-3m", "property": "the elastic constants, and the bulk, shear and Young's moduli", "method": {"name": "small strains, starting from the crystal as relaxed in r²SCAN", "program": "VASP 6.6.1", "run_in": "r²SCAN", "as_run": ["VASP strained the relaxed crystal, in r²SCAN."], "in_general": "The cell is strained slightly along each independent direction, its atoms are relaxed, and the elastic constants are read from the stresses, in the ground state's own method and magnetic order. The moduli are Hill's means for a dense polycrystal at 0 K. They say how a perfect crystal gives at first, and nothing of when it yields or breaks. Our DFT code, VASP or ABINIT gives the forces and stresses, and our own scripts fit the constants to them. Outside our DFT code they also relax the atoms, and they correct VASP's stress for its cutoff.", "caveats": ["Our PAW files hold the 4f electrons of Nd in the core, as those of a trivalent ion, so its 4f moments and levels are left out unless a method treats that shell by name."]}, "notes": ["VASP strained the relaxed crystal, in r²SCAN."], "structure": {"cell": {"a": 4.127}, "sites": [["Nd", "1a", 0, 0, 0], ["B", "6f", 0.1997, 0.5, 0.5]], "relaxed_in": "r²SCAN", "starting_structure": "a measured one from the Crystallography Open Database"}, "values": {"bulk_modulus_in_GPa": 182, "shear_modulus_in_GPa": 117, "Young's_modulus_in_GPa": 290}, "notes_on_the_results": {"notes": ["Elastic constants in GPa (atoms relaxed under strains of about 2%): C₁₁ = 486, C₁₂ = 29.5, C₄₄ = 72.7.", "A polycrystal, by Hill's mean: bulk modulus 182 GPa, shear modulus 117 GPa, Young's modulus 290 GPa, Poisson's ratio 0.23."]}, "run_times": {"this_calculation": ["The learned potential PET-OMat, finite-difference Hessian to precondition DFT's relaxation, 2 runs (7 atoms): 11 to 12 s each on 4 vCPUs (AMD EPYC).", "VASP, r²SCAN relaxation in a fixed cell for the elastic constants, 2 runs (7 atoms, 16×16×16 k-mesh, 3 steps): 3.9 to 6.2 min each on 16 vCPUs.", "Together these used 2.7 vCPU-hours."]}}